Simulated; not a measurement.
{"formula": "Cr2FeC2", "space_group": "Cmcm", "property": "magnetic ground state among collinear orders", "method": {"name": "r²SCAN", "program": "dft", "known_error": "On metals of V to Ni other than oxides and halides in our tests, it told rightly whether a magnet has a net moment or is an antiferromagnet in 82 of 96, made strong magnets' net moments 14% too large on average, and gave moments to 13 of 22 that have no magnetic order. Its competing phases and elements may have used any of our builds. Put on one zero, their energies agreed within 0.13 meV per atom in nine of ten, but about one magnetic run in fifty ended in another state."}, "notes": ["The moments are spins alone, and a site's is that within a sphere whose radius is about 0.4 of its atom's shortest bond.", "A label such as C1 counts that element's sites, in the structure's order.", "r²SCAN puts the magnetic metals Cr, Fe and Co too low in energy beside many of their compounds, so one that has been made can seem unstable, most of all where that element is among its competing phases.", "Plain r²SCAN's moments in the antiferromagnetic metals that we tested were about right where the measured ones are large, but 1 to 2 μB too high where those are about 2 μB or less. Plain r²SCAN also gives moments, small or large, to many metals that have no magnetic order."], "caution": "Some of these results are doubtful; see the notes after them.", "values": {"magnetic_order": "antiferromagnetic", "kind_of_order_is_decided_in_this_method": true, "net_moment_μB_per_formula_unit": 0.0, "site_moments_μB": {"Cr": [1.27, -1.27], "Fe": [1.94, -1.94], "C1": [0.17, -0.17], "C2": [0.04, -0.04]}, "list_of_orders": [{"order": "the ground state's order (spins opposed in all of the Cr–Cr pairs at 2.62 Å, all of the Cr–Fe pairs at 2.69 Å, none at 2.72 Å and none of the Cr–Cr pairs at 2.78 Å)", "energy_meV_per_magnetic_atom": -59}, {"order": "spins opposed in all of the Cr–Cr pairs at 2.62 Å, none of the Cr–Fe pairs at 2.69 Å, all at 2.72 Å and 1/3 of the Cr–Cr pairs at 2.78 Å", "energy_meV_per_magnetic_atom": -34}, {"order": "spins opposed in half of the Cr–Cr pairs at 2.62 Å, all of the Cr–Fe pairs at 2.69 Å, half at 2.72 Å and all of the Cr–Cr pairs at 2.78 Å (0.8 μB on Cr)", "energy_meV_per_magnetic_atom": -16.3}, {"order": "parallel spins on Fe with Cr opposed (0.3 μB on Cr)", "energy_meV_per_magnetic_atom": 0}]}, "structure": {"cell": {"a": 2.778, "b": 9.083, "c": 7.133}, "sites": [["Cr", "8f", 0, 0.3582, 0.0725], ["Fe", "4c", 0, 0.0969, 0.25], ["C", "4a", 0, 0, 0], ["C", "4c", 0, 0.7483, 0.25]], "relaxed_in": "r²SCAN", "starting_structure": "a calculated one from the Alexandria database"}, "ground_state": {"method": "r²SCAN", "program": "dft", "energy_above_hull_meV_per_atom": 149}, "notes_on_the_results": {"notes": ["By their coarse meshes of k-points, the list's energies can be several meV off.", "Spins are parallel out to 2.53 Å, and opposed in all of the Cr–Cr pairs at 2.62 Å and in all of the Cr–Fe pairs at 2.69 Å. The spins form (010) layers 2.2 to 2.4 Å apart, two up and two down.", "This is the lowest state found from 36 collinear starts. The list's distances and energies, per Cr or Fe atom, are from rougher runs with fewer k-points, on one structure close to the final one. With the two compared states relaxed and with the full k-points, this state lies 36 meV per Cr or Fe atom below parallel spins. The list leaves out further states, from −12.4 up."]}}